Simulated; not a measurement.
{"formula": "Ba3Ag", "space_group": "Immm", "property": "orbital make-up of the electronic states", "method": {"name": "r²SCAN, with Löwdin's projections of the states", "program": "our DFT code", "known_error": "In our tests on 61 crystals, our DFT code and VASP agreed within 0.05 eV on a centre and 1 point on a share nine times in ten, but another choice of orbitals often changes a share by 10 to 60% of itself, and typically moves a centre by 0.1 eV, or by 0.3 for an early metal's d and 0.7 for a metal's p."}, "notes": ["Our DFT code projects the states on free atoms' orbitals, made orthogonal by Löwdin's method, and our own script averages over energy, so counts and shares are approximate.", "The remaining notes are on the crystal's structure and ground state.", "r²SCAN can give a metal moments that are too large, or that the real one lacks, and can choose the wrong order."], "caution": "Some of these results are doubtful; see the notes after them.", "structure": {"cell": {"a": 4.306, "b": 6.403, "c": 14.245}, "sites": [["Ba", "2a", 0, 0, 0], ["Ba", "4j", 0.5, 0, 0.3184], ["Ag", "2c", 0.5, 0.5, 0]], "relaxed_in": "r²SCAN", "starting_structure": "a calculated one from the Alexandria database"}, "values": {"filled_shells": null, "shares_at_the_fermi_level_percent": null}, "ground_state": {"method": "r²SCAN", "program": "our DFT code", "energy_above_hull_meV_per_atom": 43, "magnetic_order": "ferromagnetic", "kind_of_order_is_decided_in_this_method": false}, "notes_on_the_results": {"notes": ["A run for this analysis departs from the ground state's: a moment differs by 0.54 μB. So one of the two isn't converged, or they are in different states. For that reason its figures, which follow, don't count as the crystal's values. Filled states per atom, of the shells that this analysis covers, with their centre, and in brackets their mean energies around the 10% and the 90% mark: Ba 5p, 6.0 electrons at −14.66 eV (−14.92 to −14.46); Ag 4d, 9.9 electrons at −4.85 eV (−4.99 to −4.74). Energies are from the Fermi level, and states are counted down to −12 eV, or −17 for Ba 5p. A shell may have gaps between its marks, and a little weight in a distant band can pull either one far out.", "A run for this analysis departs from the ground state's: a moment differs by 0.54 μB. So one of the two isn't converged, or they are in different states. For that reason its figures, which follow, don't count as the crystal's values. States at the Fermi level, per eV and per atom of each element: Ba 5d 0.853 and Ag 4d 0.019. So the states there are 78% Ba 5d, 1% Ag 4d and 22% in other orbitals. The d shell of Ba is wide enough to take in part of its neighbours' states, so its share can be too high. All the states, of both spins, per eV and atom: 0.824 at the Fermi level. Below it they average 0.938 over 0.3 eV and 0.805 over 1.5 eV, and above it 1.454 and 1.418. Within 1.5 eV of the Fermi level, and averaged over about 0.1 eV, that density is highest (1.55) at +0.25 eV. It is lowest (0.23) at the lower end of that range.", "The remaining notes are on the crystal's structure and ground state.", "Another structure of this formula, one from Alexandria in space group Cmcm, lies 33 meV per atom below the crystal."]}, "run_times": {"this_property": ["Our DFT code, r²SCAN single point with density of states, 8 runs (4 atoms, 16×16×16 k-mesh for the density of states, spin-polarised): from 87 s to 3.8 min (both of those: 9×9×9 k-mesh) on 16 vCPUs (Intel Xeon), summing to 22 min.", "Of these, the runs added for the analysis of the shells (methods run: r²SCAN) used 2.4 vCPU-hours.", "Of these, the runs added for the analysis of the Fermi level (methods run: r²SCAN) used 3.5 vCPU-hours.", "A calculation may also rest on runs that weren't added for it."]}}